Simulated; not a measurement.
{"formula": "ScCoRhSn", "space_group": "F-43m", "property": "magnetocrystalline anisotropy and orbital moments", "method": {"name": "r²SCAN with spin–orbit coupling, in the projected form, by second variation, summed by tetrahedra", "program": "dft", "known_error": "On 20 ferromagnetic metals in our tests, given their measured structures and orders, it had the measured easy direction for 16 and the anisotropy constant within a factor of two for 10, but another order can reverse its sign. r²SCAN has no unique form for spins that can tilt. On 60 random magnets with small cells, in the DFT code but with smearing, older PAW data and coarser k-meshes, the spin–orbit part in its multicollinear form, which we trust less, differed from the projected form's by a median of 21%, and had the other sign for 6. In the projected form, second variation came within 10% of self-consistent runs for 56 of the 58 of those that had both."}, "notes": ["The anisotropy is for 0 K, and includes the dipolar energy. We haven't tested the orbital moments against measurements.", "The remaining notes are on the crystal's structure and ground state.", "r²SCAN puts the magnetic metals Cr, Fe and Co too low in energy beside many of their compounds, so one that has been made can seem unstable, most of all where that element is among its competing phases.", "r²SCAN can give a metal moments that are too large, or that the real one lacks, and can choose the wrong order."], "caution": "The crystal's structure or ground state is in some doubt; see the notes after the results.", "values": {"anisotropy_constant_MJ_per_m3": -0.35, "anisotropy_energy_meV_per_magnetic_atom": -0.14, "easy_plane_at_right_angles_to": "c", "direction_is_clear_of_the_k_point_error": true, "orbital_moments_μB": {"spins along c": {"Co": 0.054, "Rh": 0.017}, "spins along a": {"Co": 0.056, "Rh": 0.005}}}, "structure": {"cell": {"a": 6.336}, "sites": [["Sc", "4a", 0, 0, 0], ["Co", "4c", 0.25, 0.25, 0.25], ["Rh", "4d", 0.75, 0.75, 0.75], ["Sn", "4b", 0.5, 0.5, 0.5]], "relaxed_in": "r²SCAN", "starting_structure": "a calculated one from the Open Quantum Materials Database"}, "ground_state": {"method": "r²SCAN", "program": "dft", "energy_above_hull_meV_per_atom": 15, "magnetic_order": "antiferromagnetic"}, "notes_on_the_results": {"notes": ["In the calculated order, spins are opposed in 2/3 of the Co–Co pairs at 4.48 Å and in none at 6.34 Å. The real crystal's pattern can be another.", "Spin–orbit coupling is added to the collinear state by second variation. In r²SCAN the spin moments within atomic spheres are Co ±1.54, Rh ±0.12 μB.", "The spins lie in the plane at right angles to c. Along c they cost 0.138 meV per magnetic atom more, so K = −0.347 MJ/m³, to within about 0.013 from the k-points and how they are summed. The order has less symmetry than the crystal, and this is for the domain whose spins are reversed by the shortest step along [011] and kept by that along [110].", "In meV per magnetic atom, the energy along a less that along c is made of −0.132 from spin–orbit coupling in second variation with smearing, +0.001 from removing the smearing and −0.007 from the dipolar fields between the atoms (without a sample's shape). Half the change in each element's spin–orbit energy is Sc +0.000, Co −0.077, Rh −0.079, Sn +0.026. That splits what two elements cause together equally between them, and would add up to the first part if second order were exact.", "Orbital moments are means over a site's atoms, projected on orthogonalised (Löwdin) atomic orbitals, in second variation, and positive where parallel to the atom's spin.", "The dipolar part is summed over the spin density of the run without spin–orbit coupling. It leaves out each atom's field on itself, taking an atom to be all the points that lie nearest to it.", "In its projected form, r²SCAN sees the spin density only along the direction that is being tested, so a tilt of the spins away from that direction has no exchange field.", "The finest k-mesh has 3,456 points. The directions' energies are summed on it by tetrahedra, which have no smearing but converge more slowly with the k-mesh. The density, the spin and orbital moments and the elements' shares have a Gaussian smearing of 0.1 eV. The PAW data and the cutoff, of 561 eV, are the defaults of the DFT code.", "The remaining notes are on the crystal's structure and ground state.", "In its magnetic order, a distortion strains the crystal by up to 0.2%, which is averaged out in the structure that is given."]}, "run_times": {"this_property": ["r²SCAN single point (8 atoms, 432 k-points, spin-polarised): 43 s on 4 vCPUs (Intel Xeon).", "NumPy and SciPy, dipolar sum over the spin density: 5 s on 4 vCPUs (Intel Xeon).", "r²SCAN single point with force-theorem magnetic anisotropy, continued from the converged state (8 atoms, 432 k-points, 3,456-point k-mesh for the non-self-consistent bands, spin-polarised): 5.2 min on 4 vCPUs (Intel Xeon).", "Together these used 24 vCPU-minutes."]}}